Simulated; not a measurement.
{"formula": "Zn4MnSe5", "space_group": "Cm", "property": "piezoelectric response", "method": {"name": "r²SCAN, from the Berry phases and stresses of strained cells, the Born charges and the vibrations at Γ, at 0 K, with those charges from Berry phases, and with the electronic permittivity in PBEsol+U (U = 3.9 eV on Mn), in its magnetic order and averaged over that order's domains", "program": "dft", "known_error": "In our tests of r²SCAN on three crystals like wurtzite, d₃₃ was 2 to 20% from the measured one, and a soft crystal's coefficients, or those whose electrons' and atoms' parts largely cancel, can be much further off; none of those tests was on a magnet."}, "notes": ["The coefficients are the independent ones of one structural domain, in Voigt's notation, with x along a and y in the plane of a and b. e is for a held strain, and d for a free crystal. Both change sign in the inverted crystal.", "The remaining notes are on the crystal's structure and ground state.", "r²SCAN can choose the wrong magnetic order, or give one to a crystal that really has none."], "caution": "Some of these results are doubtful; see the notes after them.", "values": {"largest_longitudinal_e_C_per_m2": 0.03, "largest_longitudinal_d_pC_per_N": 0.4, "largest_shear_d_pC_per_N": 0.9, "size_of_hydrostatic_d_pC_per_N": 0.1, "largest_longitudinal_g_mV_m_per_N": 4.6, "largest_thickness_coupling_k2_percent": 0.0, "largest_shear_thickness_coupling_k2_percent": 0.0, "largest_clamped_film_e31f_C_per_m2": 0.03, "largest_harvesting_figure_GPa": 0.01, "e_C_per_m2": {"e11": 0.03, "e12": 0.0, "e13": -0.02, "e15": 0.01, "e24": -0.03, "e26": -0.01, "e31": 0.0, "e32": 0.0, "e33": 0.01, "e35": -0.02}, "d_pC_per_N": {"d11": 0.4, "d12": 0.1, "d13": -0.4, "d15": 0.2, "d24": -0.9, "d26": -0.3, "d31": 0.0, "d32": 0.1, "d33": -0.1, "d35": -0.7}, "elastic_constants_GPa": {"C11": 109, "C12": 34.8, "C13": 44.2, "C22": 103, "C23": 47.6, "C33": 97.6, "C44": 31.8, "C55": 26.6, "C66": 19.7, "C15": 3.3, "C25": 7.5, "C35": -10.7, "C46": 7.5}}, "structure": {"cell": {"a": 13.385, "b": 4.019, "c": 9.894, "beta": 119.38}, "sites": [["Zn", "2a", 0, 0, 0], ["Zn", "2a", 0.1997, 0, 0.796], ["Zn", "2a", 0.4029, 0, 0.6061], ["Zn", "2a", 0.6043, 0, 0.4028], ["Mn", "2a", 0.8019, 0, 0.2009], ["Se", "2a", 0.0069, 0, 0.2525], ["Se", "2a", 0.1967, 0, 0.0423], ["Se", "2a", 0.4002, 0, 0.8525], ["Se", "2a", 0.6002, 0, 0.6486], ["Se", "2a", 0.8041, 0, 0.4582]], "relaxed_in": "r²SCAN", "starting_structure": "a calculated one from the Materials Project"}, "ground_state": {"method": "r²SCAN", "program": "dft", "energy_above_hull_meV_per_atom": 7, "magnetic_order": "antiferromagnetic"}, "notes_on_the_results": {"notes": ["Those differ slightly, which adds to the error of any difference between the runs, and can by itself fail a check.", "Perturbation theory here doesn't take r²SCAN with spin, so the electronic permittivity, on which k² and g rest in part, is PBEsol+U's. HSE06 gave no electronic permittivity. The response to a field didn't converge with the k-points of our usual mesh, and no finer one was run. So PBEsol stood in for HSE06, with a U of 3.9 eV on Mn. In our tests PBEsol+U's value was 8 to 34% above HSE06's in seven magnets, and 81% in one with a narrow gap, so it doesn't compare well with another crystal's in HSE06.", "The longitudinal e is largest in size along (x, y, z) = (0.99, 0.00, 0.13), at +0.03 C/m². Of that, −0.79 comes from the electrons with the atoms held, and +0.82 from the atoms' shifts.", "A plate's most nearly longitudinal thickness vibration has a coupling k² of under 0.1%, however the plate is cut. A shear thickness vibration's k² is under 0.1% in any cut.", "In a film that its substrate holds in the plane, the transverse coefficient e₃₁,f, which is the charge on its faces for a stretch in the plane, is up to 0.03 C/m² in size, with the film's normal along (x, y, z) = (0.99, 0.00, 0.17). The harvesting figure e₃₁,f²/ε is under 0.1 GPa.", "In size, the largest longitudinal d is 0.4 pC/N, along (x, y, z) = (0.34, 0.61, 0.72). The largest voltage coefficient g of a plate with electrodes on its faces, which is d over the free crystal's permittivity, both along its normal, is 4.6 mV m/N, along (x, y, z) = (0.34, 0.61, 0.72). The largest shear coefficient of any cut is 0.9 pC/N in size, with the field along b, and the shear in a plane that contains the field. The hydrostatic coefficient, which is the polarisation that an equal pressure on all sides gives, is 0.1 pC/N in size.", "No total e here reaches 0.1 C/m², and two programs' values can differ by 0.02 C/m², so e and the figures that follow from it are rough.", "A run warned that its k-mesh is coarse for the Berry phase, since the states at two neighbouring points overlap by only 0.79. So e and the figures that follow from it may be off, by an amount that we haven't tested.", "For comparison, the crystal was relaxed again and calculated wholly in PBEsol, with a U of 3.9 eV on Mn. Its volume there is 0.9% smaller. Its gap on the k-mesh is then 1.39 eV. That gives a largest longitudinal e of 0.04 C/m² and d of 0.5 pC/N. That relaxation, and any run in PBEsol with phonons or Berry phases, count in this record's times, but not in its values.", "The remaining notes are on the crystal's structure and ground state.", "Without a U, the gap in r²SCAN of a compound with moments on an open d shell can be several times too narrow."]}, "run_times": {"this_property": ["r²SCAN finite-difference Γ-point phonons with their ground state (20 atoms, 36 k-points, spin-polarised): 35 min on 16 vCPUs (AMD EPYC).", "r²SCAN single point with Berry-phase polarisation, 74 runs (20 atoms, 80 k-points, spin-polarised): 48 to 86 s each on 16 vCPUs (AMD EPYC), summing to 83 min.", "HSE06 single point (20 atoms, 12 k-points, spin-polarised): 77 s on 16 vCPUs (AMD EPYC).", "HSE06 DFPT permittivity and Born charges with their ground state (20 atoms, 12 k-points, spin-polarised): 37 min on 32 vCPUs (AMD EPYC).", "PBEsol+U single point, 3 runs (20 atoms, spin-polarised): from 22 s (36 k-points) to 53 s (96 k-points) on 16 vCPUs (AMD EPYC), summing to 1.8 min.", "PBEsol+U single point with band energies, 4 runs (20 atoms, spin-polarised): from 33 s (96 k-points, bands at 7 k-points) to 81 s (80 k-points, bands at 92 k-points) on 16 vCPUs (AMD EPYC), summing to 3.6 min.", "PBEsol+U DFPT permittivity and Born charges with their ground state (20 atoms, 12 k-points, spin-polarised): 3.2 min on 16 vCPUs (AMD EPYC).", "PBEsol+U DFPT permittivity and Born charges with their ground state (20 atoms, 60 k-points, 120-point k-mesh for the density and further k-points of its own for the field's response, spin-polarised): 7.1 min on 32 vCPUs (AMD EPYC).", "PBEsol+U relaxation (20 atoms, 36 k-points, spin-polarised, 4 steps): 24 s on 16 vCPUs (AMD EPYC).", "PBEsol+U DFPT Γ-point phonons, permittivity and Born charges with their ground state (20 atoms, 60 k-points, 120-point k-mesh for the density and further k-points of its own for the field's response, spin-polarised): 8.3 min on 32 vCPUs (AMD EPYC).", "PBEsol+U single point with Berry-phase polarisation, 13 runs (20 atoms, 80 k-points, spin-polarised): 27 to 38 s each on 16 vCPUs (AMD EPYC), summing to 7.4 min.", "Together these used 64 vCPU-hours."]}}